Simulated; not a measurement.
{"formula": "HgZnTe2", "space_group": "P-4m2", "property": "electric field gradients and quadrupole couplings", "method": {"name": "r²SCAN+rVV10", "program": "dft", "known_error": "These runs use's own PAW data, which differ from the ground state's."}, "notes": ["The gradients are for atoms at rest. Vzz is the tensor's principal value of largest size. A coupling is the size of eQVzz/h, for the isotope's tabulated quadrupole moment Q (Stone, IAEA, INDC(NDS)-0833, 2021).", "Spin–orbit coupling is left out, which can move the gradients at and beside Hg and Te. In our tests it moved some heavy elements' by next to nothing, and Bi's in Bi₂Se₃ by over half.", "We haven't compared a gradient at Hg with measurement, so the known error doesn't cover it.", "The remaining notes are on the crystal's structure and ground state.", "The ground state's two gaps alone don't show whether spin–orbit coupling has inverted the bands.", "Without spin–orbit coupling, a narrow gap in r²SCAN+rVV10 of a compound of Sb, Te, Hg or Tl can be too wide as well as too narrow.", "With spin–orbit coupling a gap in r²SCAN+rVV10 is usually too narrow, unless the bands are inverted, so it needn't be nearer the real one than the gap without."], "structure": {"cell": {"a": 4.439, "c": 6.341}, "sites": [["Hg", "1a", 0, 0, 0], ["Zn", "1c", 0.5, 0.5, 0.5], ["Te", "2g", 0, 0.5, 0.2717]], "relaxed_in": "r²SCAN+rVV10", "starting_structure": "a calculated one from the Materials Project"}, "values": {"sites": {"Hg": {"Vzz_1e21_V_per_m2": -5.16, "asymmetry": 0.0, "Vzz_axis": "along c", "isotope": "201Hg", "quadrupole_coupling_size_MHz": 48.3, "highest_NQR_line_MHz": 24.1}, "Zn": {"Vzz_1e21_V_per_m2": 1.14, "asymmetry": 0.0, "isotope": "67Zn", "quadrupole_coupling_size_MHz": 3.36, "highest_NQR_line_MHz": 1.01}, "Te": {"Vzz_1e21_V_per_m2": -3.9, "asymmetry": 0.35}}}, "ground_state": {"method": "r²SCAN+rVV10", "program": "dft", "energy_above_hull_meV_per_atom": 11, "magnetic_order": "none"}, "notes_on_the_results": {"notes": ["The remaining notes are on the crystal's structure and ground state.", "Another structure of this formula, one built by analogy in space group I-42d, lies 8 meV per atom below the crystal."]}, "run_times": {"this_property": ["r²SCAN+rVV10 single point with electric field gradients (4 atoms, 294 k-points): 15 s on 4 vCPUs (Intel Xeon)."]}}